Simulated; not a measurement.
{"formula": "La8GeSe4S3", "space_group": "R-3m", "property": "plasma frequency and Fermi velocity", "method": {"name": "r²SCAN+rVV10", "program": "The DFT code and BoltzTraP2 26.3.1", "known_error": "In our tests on 28 metals, its plasma frequencies missed the measured ones by 13% in the median and were mostly too high, most of all in the magnets Fe and FeSn, at 1.7 and 2.6 times the measured."}, "notes": ["BoltzTraP2 interpolated the bands from 8672 irreducible k-points. The sums over the Fermi surface are at 300 K, without spin–orbit coupling. The plasma frequency is Drude's, unscreened. All electrons are taken to have one mean free path λ, which isn't calculated. Correlations that make electrons heavier are left out."], "structure": {"cell": {"a": 8.488, "c": 21.102}, "sites": [["La", "6c", 0, 0, 0.2559], ["La", "18h", 0.1655, 0.8345, 0.5879], ["Ge", "3a", 0, 0, 0], ["Se", "3b", 0, 0, 0.5], ["Se", "9d", 0.5, 0, 0.5], ["S", "9e", 0.5, 0, 0]], "relaxed_in": "r²SCAN+rVV10", "starting_structure": "a calculated one from the Alexandria database"}, "values": {"plasma_frequency_eV": 3.3, "rms_fermi_velocity_1e5_m_per_s": 5.14, "resistivity_times_mean_free_path_1e-16_ohm_m2": 24.7, "lowest_plasma_frequency_eV": 2.74, "highest_plasma_frequency_eV": 3.55, "resistivity_times_mean_free_path_along_best_axis_1e-16_ohm_m2": 21.7, "resistivity_times_mean_free_path_along_worst_axis_1e-16_ohm_m2": 34.3}, "ground_state": {"method": "r²SCAN+rVV10", "program": "dft", "energy_above_hull_meV_per_atom": 9, "magnetic_order": "none"}, "notes_on_the_results": {"notes": ["The plasma frequency is 3.55 eV in the ab plane and 2.74 along c, with a root mean square of 3.30. On their own k-mesh, these sums have 0.43 states per eV and atom at the Fermi level.", "The resistivity times λ is 21.7 × 10⁻¹⁶ Ω m² in the ab plane and 34.3 along c, with a harmonic mean of 24.7."]}, "run_times": {"this_property": ["r²SCAN+rVV10 single point with band energies, 21 runs (16 atoms, 5×5×5 k-mesh): from 12 s (bands at 65 k-points) to 6.9 min (bands at 1,239 k-points) on 16 vCPUs, summing to 37 min.", "BoltzTraP2, band interpolation and Boltzmann transport, 6 runs (16 atoms): from 2 s (6 bands, 32 irreducible k-points) to 47 s (7 bands, 3,009 irreducible k-points) on 4 vCPUs (AMD EPYC), summing to 66 s.", "BoltzTraP2, band interpolation and Boltzmann transport (16 atoms, 7 bands, 8,672 irreducible k-points): 4.4 min on 32 vCPUs (AMD EPYC).", "Together these used 12 vCPU-hours."]}}